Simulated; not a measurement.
{"formula": "BaPtCu", "space_group": "P-6m2", "property": "optical response and colour of a metal", "method": {"name": "r²SCAN", "program": "dft", "known_error": "In our tests on 21 metals, its reflectance near 633 nm missed the measured one by 4 percentage points in the median, but by 19 to 28 in copper, TiN and AuAl₂, and in an earlier test by 38 in VN."}, "notes": ["The spectrum is that of independent particles, without local fields or spin–orbit coupling. The free electrons' damping isn't calculated, but taken as 0.1 eV. The transitions between bands are smeared by 0.1 eV, and their lifetimes, which would smooth peaks and dips, are left out.", "A reflectance is a flat surface's at normal incidence, and the colour is that of its mirror reflection in daylight. They and ε are means over polarisations. The film is free-standing and has that mean ε, and the sunlight is AM1.5G. The sphere is far smaller than the wavelength, and a value for a range is a mean over photon energy. The dip is the lowest clear local minimum from 390 to 750 nm, and its place is only rough.", "r²SCAN puts the filled d bands of Cu too high, so any transitions from them begin too low, in a true metal by some tenths of an eV.", "The lowest plasmon is taken as the first energy at which ε₁ rises through zero with an ε₂ under 2, or under 5 if that zero is sharp. The strongest peak of energy loss can lie far higher."], "structure": {"cell": {"a": 4.355, "c": 4.509}, "sites": [["Ba", "1a", 0, 0, 0], ["Pt", "1d", "1/3", "2/3", 0.5], ["Cu", "1f", "2/3", "1/3", 0.5]], "relaxed_in": "r²SCAN", "starting_structure": "a calculated one from the Alexandria database"}, "values": {"unscreened_plasma_energy_of_free_electrons_eV": 4.01, "least_unscreened_plasma_energy_over_polarisations_eV": 2.66, "polarisation_of_plasmon_and_onset": "across c", "lowest_plasmon_eV": 6.79, "interband_onset_eV": null, "reflectance_percent": {"450 nm": 44, "550 nm": 44, "633 nm": 39, "650 nm": 39}, "permittivity_at_633_nm": {"ε1": 8.2, "ε2": 11}, "dip_in_reflectance": {"wavelength_nm": 690, "reflectance_percent": 38}, "interband_ε2": {"0.5 eV": 4.9, "0.75 eV": 5.1, "1 eV": 6.9, "1.25 eV": 12, "1.5 eV": 11, "2 eV": 11, "3 eV": 12, "5 eV": 5.8}, "colour_CIELAB": {"L*": 71, "a*": -2, "b*": -2, "C*": 3}, "sunlight_absorbed_by_an_opaque_piece_percent": 56, "daylight_through_a_10_nm_film_percent": 31, "width_of_hyperbolic_range_eV": 0.0, "absorption_of_a_small_sphere_in_water_um2_per_um3": {"400 to 700 nm": 14, "700 to 1350 nm": 7.1}, "mean_interband_ε2_from_800_to_2500_nm": 8.2}, "ground_state": {"method": "r²SCAN", "program": "dft", "energy_above_hull_meV_per_atom": 82, "magnetic_order": "none"}, "notes_on_the_results": {"notes": ["The free electrons' plasma energy is 4.01 eV (4.5 across c and 2.7 along c). The plasmon is given for light polarised across c, where the crystal conducts best. That polarisation's ε₁ first rises through zero at 1.01 eV, but with an ε₂ of 10 that is too damped to count as a plasmon. The lowest zero that is sharp, or has little loss, is the plasmon at 6.79 eV. By axis, the lowest plasmons are: 6.79 eV (a zero at 1.01 eV is too damped) across c and none under 8 eV (a zero at 0.70 eV is too damped) along c.", "Up to 8 eV, the mean ε₂ of the transitions between bands has local peaks of 13 at 1.4 eV, 14 at 2.3 eV and 12 at 3.7 eV. For light polarised across c, the ε₂ of the transitions between bands is already over 1 at 0.3 eV, the lowest energy that is looked at, so no onset is given. A clear window, in which it stays under 1 just above the plasmon, is looked for only where the plasmon lies under 5 eV.", "At 633 nm, depending on the polarisation, it reflects 41% across c and 35% along c, a contrast of 6 points.", "Between 0.5 and 5 eV, a small sphere of it in water absorbs with its most prominent peak at 0.64 eV, where its cross-section for each volume is 7.1 μm² per μm³ and ε is −3.0 + 3.5i for the polarisation that absorbs most. By 5 eV that cross-section has risen further, to 101. The sphere's plasmon needs ε₁ near −3.5 and a small ε₂.", "From 6.79 eV to 8 eV, the highest that is looked at, ε₁ is negative for one polarisation and positive for another, and that is the widest of several such stretches. But to count as hyperbolic it has to be larger in size than ε₂ in both, and no such range is 0.05 eV wide. Within that stretch it comes nearest at 7.35 eV, where ε is 0.59 + 1.7i across c and −0.90 + 2.5i along c."]}, "run_times": {"this_property": ["r²SCAN single point with independent-particle optics (3 atoms, 10×10×10 k-mesh, 56 bands, k·p interpolation between the k-points): 35 s on 4 vCPUs (Intel Xeon)."]}}